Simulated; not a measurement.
{"formula": "Ba3YScS6", "space_group": "R-3c", "property": "relaxed structure and formation energy", "method": {"name": "r²SCAN+rVV10", "program": "dft", "known_error": "On compounds with a large volume per atom in our tests, it missed measured formation enthalpies by 0.06 eV per atom and volumes by 1.7% on average. Its competing phases and elements may have used any of our builds. Put on one zero, their energies agreed within 0.13 meV per atom in nine of ten, but about one magnetic run in fifty ended in another state."}, "notes": ["A learned potential took the relaxation's first steps, and DFT finished it. No distortion of lower symmetry was looked for, except any that an order of spins or orbitals brings, so the crystal may be unstable against one.", "The hull is built from a list of measured and predicted phases of these elements, in the same method. Most of those were relaxed by a learned potential and then loosely by DFT, which in a few left the potential's cell as it was.", "In our tests the cohesive energies of 22 transition metals missed by 0.4 eV per atom on average, and a compound carries its elements' errors in proportion.", "Our list of phases has no other structure of this formula, so none was compared.", "The gap in r²SCAN+rVV10 is typically 20 to 30% too narrow, by our tests."], "structure": {"cell": {"a": 12.074, "c": 13.773}, "sites": [["Ba", "18e", 0.377, 0, 0.25], ["Y", "6a", 0, 0, 0.25], ["Sc", "6b", 0, 0, 0], ["S", "36f", 0.0244, 0.1798, 0.3847]], "relaxed_in": "r²SCAN+rVV10", "before_relaxation": {"source": "a guess, made by putting other elements into another crystal's structure, and relaxing or resizing it with learned potentials", "space_group": "R-3c", "cell": {"a": 12.139, "c": 13.839}, "sites": [["Ba", "18e", 0.3773, 0, 0.25], ["Y", "6a", 0, 0, 0.25], ["Sc", "6b", 0, 0, 0], ["S", "36f", 0.0257, 0.1797, 0.3845]]}}, "values": {"formation_energy_eV_per_atom": -2.478, "energy_above_hull_meV_per_atom": 0, "cohesive_energy_eV_per_atom": 5.54, "band_gap_eV": 2.38, "gap_is_direct": false, "least_direct_gap_eV": 2.43, "density_g_per_cm3": 4.23, "volume_Å3_per_atom": 26.35, "magnetic_order": "none", "dimensions_of_bonding": 3, "is_polar": false, "nearest_neighbours_Å": {"Sc–S": 2.59, "Y–S": 2.76, "Ba–S": 3.15}, "neighbours": {"Ba": "8 S at 3.15 to 3.32 Å", "Y": "6 S at 2.76 Å [YS₆ trigonal prism]", "Sc": "6 S at 2.59 Å [ScS₆ octahedron, angles 86 to 94°]", "S": "1 Sc at 2.59 Å, 1 Y at 2.76 Å and 4 Ba at 3.15 to 3.32 Å"}, "shortest_distances_of_other_pairs_Å": {"Y–Sc": 3.44, "Ba–Sc": 3.96}, "lowest_mixture_of_other_formulas": [{"formula": "Ba3Sc2S6", "space_group": "R-3c", "share_of_atoms": 0.5, "formation_energy_eV_per_atom": -2.413, "structure_is_from": "our own calculations"}, {"formula": "BaY2S4", "space_group": "Pnma", "share_of_atoms": 0.318, "formation_energy_eV_per_atom": -2.511, "structure_is_from": "the Materials Project"}, {"formula": "BaS", "space_group": "Fm-3m", "share_of_atoms": 0.182, "formation_energy_eV_per_atom": -2.448, "structure_is_from": "the Materials Project"}], "energy_above_that_mixture_meV_per_atom": -27}, "notes_on_the_results": {"notes": ["Through its 8 S, Ba shares faces with 4 Ba and 2 Sc, edges with 4 Ba and 3 Y, and corners with 4 Ba, 2 Y and 2 Sc. Through its 6 S, Y shares faces with 2 Sc, edges with 9 Ba, and corners with 6 Ba. Through its 6 S, Sc shares faces with 6 Ba and 2 Y, and corners with 6 Ba.", "The formation energy is relative to bcc Ba, hcp Y (ferromagnetic in r²SCAN+rVV10, unlike the real metal; the moments lower that metal by about 40 meV per Y atom), hcp Sc (ferromagnetic in r²SCAN+rVV10, unlike the real metal; the moments lower that metal by about 40 meV per Sc atom) and orthorhombic S₈.", "The relaxed crystal is itself among the listed phases, one built by analogy with a form of Ba₃SmInS₆.", "No moments survive from a start with parallel spins.", "The band gap is indirect, from Γ to the zone-boundary point k = (0.5, 0.5, 0). The least direct gap lies at a point near k = (0.25, 0.25, 0). Here k is in the reciprocal axes of the conventional cell."]}, "run_times": {"relaxation_and_ground_state": ["The learned potential PET-MAD, first guess at the structure, which DFT may not use (22 atoms): 11 s on 4 vCPUs (AMD EPYC).", "r²SCAN+rVV10 single point, 2 runs (22 atoms): 9 s (80 k-points) and 11 s (3×3×3 k-mesh, spin-polarised) on 16 vCPUs (AMD EPYC).", "r²SCAN+rVV10 relaxation (22 atoms, 3×3×3 k-mesh, 4 steps): 11 s on 16 vCPUs (AMD EPYC).", "r²SCAN+rVV10 single point with band energies, 3 runs (22 atoms, 3×3×3 k-mesh): from 11 s (bands at 19 k-points) to 21 s (bands at 20 k-points) on 16 vCPUs, summing to 45 s.", "Together these used 21 vCPU-minutes."]}}